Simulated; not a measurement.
{"formula": "KGeAsTe3", "space_group": "P2_1/m", "property": "Bader charges", "method": {"name": "r²SCAN+rVV10, with Bader's analysis of the density", "program": "our DFT code", "known_error": "In our tests on over 100 crystals, our DFT code's and VASP's mean charges of an element differed by 0.01 e in the median, and by about 0.3 e at most, in perchlorates, where our DFT code's match a calculation with all the electrons."}, "notes": ["Sites are numbered by element in the order of the structure's list, and are given only where an element's atoms differ by 0.05 e or more.", "A Bader charge is not an oxidation state: in a salt it's usually smaller, and in an alloy it also counts how the atoms share the space.", "Our own script averages the atoms' charges, and gives any maximum of the density on a bond between two like atoms of a non-metal or metalloid to those atoms.", "The values leave out spin–orbit coupling.", "The remaining notes are on the crystal's structure and ground state.", "Without spin–orbit coupling, a narrow gap in r²SCAN+rVV10 of a compound of Sb, Te, Hg or Tl can be too wide as well as too narrow.", "With spin–orbit coupling a gap in r²SCAN+rVV10 is usually too narrow, so it needn't be nearer the real one than the gap without."], "structure": {"cell": {"a": 8.97, "b": 4.12, "c": 11.131, "beta": 110.61}, "sites": [["K", "2e", 0.2299, 0.25, 0.2811], ["Ge", "2e", 0.1191, 0.25, 0.5492], ["As", "2e", 0.6364, 0.25, 0.1512], ["Te", "2e", 0.1205, 0.25, 0.7909], ["Te", "2e", 0.602, 0.25, 0.8967], ["Te", "2e", 0.6612, 0.25, 0.429]], "relaxed_in": "r²SCAN+rVV10", "starting_structure": "a calculated one from the Alexandria database"}, "values": {"mean_charges_e": {"K": 0.79, "Ge": 0.28, "As": 0.31, "Te": -0.46}, "charges_of_unlike_sites_e": {"Te1": -0.46, "Te2": -0.36, "Te3": -0.56}, "mean_basin_volumes_Å3": {"K": 22.5, "Ge": 21.3, "As": 19.5, "Te": 41.7}}, "ground_state": {"method": "r²SCAN+rVV10", "program": "our DFT code", "energy_above_hull_meV_per_atom": 46, "magnetic_order": "none"}, "notes_on_the_results": {"notes": ["The basins leave out 2% of the cell, where the density is under 0.001 electrons per bohr³."]}, "run_times": {"this_property": ["Our DFT code, r²SCAN+rVV10 single point with Bader charges (12 atoms, 120 k-points): 36 s on 16 vCPUs (Intel Xeon)."]}}